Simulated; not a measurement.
{"formula": "BaYSe2F", "space_group": "P4/mmm", "property": "band gap under pressure", "method": {"name": "r²SCAN+rVV10, from cells of slightly less and more volume with the shape and atoms relaxed, at 0 K", "program": "dft", "known_error": "In our tests of r²SCAN on nine mostly stiff crystals without moments, the gap's dE/d ln V was on average 1.0 eV from the measured one and its dE/dP 7 meV per GPa, though a soft crystal's error per GPa can be many times that."}, "notes": ["The remaining notes are on the crystal's structure and ground state.", "The gap in r²SCAN+rVV10 is typically 20 to 30% too narrow, by our tests."], "caution": "Some of these results are doubtful; see the notes after them.", "values": {"gap_slope_with_pressure_meV_per_GPa": -20.6, "gap_slope_with_log_volume_eV": 1.27, "least_direct_gap_slope_with_log_volume_eV": 0.54, "hydrostatic_bulk_modulus_GPa": 61.6}, "structure": {"cell": {"a": 5.564, "c": 4.335}, "sites": [["Ba", "1a", 0, 0, 0], ["Y", "1d", 0.5, 0.5, 0.5], ["Se", "2e", 0, 0.5, 0.5], ["F", "1c", 0.5, 0.5, 0]], "relaxed_in": "r²SCAN+rVV10", "starting_structure": "a calculated one from the Alexandria database"}, "ground_state": {"method": "r²SCAN+rVV10", "program": "dft", "energy_above_hull_meV_per_atom": 53, "band_gap_eV": 1.94, "magnetic_order": "none"}, "notes_on_the_results": {"notes": ["With 2% less and more volume (steps of 0.02 in ln V), and the shape and atoms relaxed, the pressure changes by +1.28 and −1.18 GPa, which is a bulk modulus of 61.6 GPa. Each 1% of volume changes a by 0.35% and c by 0.31%.", "The r²SCAN+rVV10 gap changes by −27 meV when squeezed and by +24 meV when stretched, so dE/d ln V is 1.27 eV and dE/dP is −20.6 meV per GPa.", "The least direct gap changes by −12 meV when squeezed and by +10 meV when stretched, so its dE/d ln V is 0.54 eV and its dE/dP is −8.7 meV per GPa.", "A slope of under 1 eV in the volume is within the method's error, so even its sign is unsure."]}, "run_times": {"this_property": ["r²SCAN+rVV10 relaxation in a fixed cell, 5 runs (5 atoms, 300 k-points, 1 step): 9 to 11 s each on 4 vCPUs (AMD EPYC), summing to 51 s.", "r²SCAN+rVV10 single point with band energies, 3 runs (5 atoms, 72 k-points): from 7 s (bands at 25 k-points) to 11 s (bands at 59 k-points) on 4 vCPUs (AMD EPYC), summing to 26 s.", "Together these used 5.1 vCPU-minutes."]}}